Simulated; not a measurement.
{"material": "amorphous SiO₂/largely crystalline HfO₂ with an oxide layer of 50% Li and 50% Lu", "family": "dipole layers between amorphous silica and largely crystalline hafnia", "design": {"dopant": "Li", "codopant": "Lu", "share": 50}, "added_cations_1e14_per_cm2": {"Li": 3.63, "Lu": 3.63}, "method": "Learned potentials made this structure. NEP89 quenched the two films, and PET-MAD relaxed them, and then, with every mass set to 25 u, melted the middle of the stack at 5000 K, held it at 3200 K for 4.5 ps, cooled it to 1400 K in 9 ps and then to 100 K, and relaxed it. r²SCAN at 500 eV (PAW, Γ point, dipole correction) then relaxed it for up to 12 steps, towards 0.12 eV/Å. Atoms tagged 0 stayed where the potentials put them, and those tagged 2 moved as one body. The undoped stacks' and crystalline oxides' values were calculated beforehand in the DFT code, with the same PAW files. A threshold shift is the vacuum step of a blank, which is the same stack with a layer of HfO₂, less this stack's.", "check_against_measurements": "This method missed its check: for six elements, differences between mean shifts were 0.32 V off, where 0.25 was allowed and predicting no change gives 0.44. That supports a large change's direction, and not its size. The other quantities are unchecked. No measured shift was compared for Li. No measured shift was compared for Lu.", "limits": "There is no silicon channel, gate metal or fixed charge, and the layer was put at the interface by hand. The potentials have no explicit long-range electrostatics. PET-MAD's energies favour large dipoles more than r²SCAN's do, so it probably exaggerates differences between layers. The slab's free faces can set its gap. The melt's height is fixed by an assumed volume for each oxide, which the added thickness mostly repeats.", "note": "This is one small glass. Its step scatters from glass to glass by 0.6 to 1.2 V, depending on the layer, so only the mean of many is a prediction. A state's shares are as the DFT code divides it among the atoms, and another division would give other shares.", "zero_of_the_shifts": "The blank only adds HfO₂ to HfO₂, which should shift nothing, yet its vacuum step lies 0.26 ± 0.05 V from that of the stack with no layer, for an unknown cause. So the zero of these shifts is unsure by about that much, and those from the blank were mostly more negative than the measured ones.", "threshold_shift_of_all_cells_V": {"mean": -0.632, "standard_error": 0.084, "cells": 128, "mean_from_the_stack_with_no_layer": -0.367}, "r2SCAN": {"vacuum_step_hafnia_less_silica_eV": 0.7, "slab_gap_eV": 3.418, "highest_filled_state_shares": {"O": 0.95, "Si": 0.0, "Hf": 0.04, "Li": 0.0, "Lu": 0.0}, "lowest_empty_state_shares": {"O": 0.64, "Si": 0.33, "Hf": 0.0, "Li": 0.02, "Lu": 0.01}, "threshold_shift_V": -1.584, "largest_force_left_eV_per_angstrom": 0.09, "dopants": {"Li": {"effective_coordination_number": 3.05, "oxygen_bond_angstrom": 1.963, "share_of_its_oxygens_on_Si": 0.58, "share_of_its_oxygens_on_Hf": 0.42}, "Lu": {"effective_coordination_number": 5.03, "oxygen_bond_angstrom": 2.18, "share_of_its_oxygens_on_Si": 0.37, "share_of_its_oxygens_on_Hf": 0.68}}, "Si_O_Si_bridges": 42, "oxygens_on_one_Si": 11, "O_O_bonds": 0}, "structure_from_the_learned_potentials": {"cell_angstrom": [10.5, 10.5, 28.0], "elements": "O Si O O O O Si O O O Si O O Si O O Si Si Si O O Si O O O Si Si O Si O O O Si O O Si Si O O Si O Si O Si O O O O Si Si O O Si O O Si O O Si O O O O O O O Si O O O Si O O O Hf O O O O O Hf O O Hf O O Hf O O O Hf O O O Hf O O O Hf O Hf O O O O O O O O O O O Hf O O Hf Hf Hf O O Hf O O Hf Hf Hf Hf Hf Hf Hf O O O Hf Hf Hf O O O O O O Hf O O O O O O O O O Li Lu Li Li Lu Lu Lu Li", "tags": "0100100010110011011101001011001101001001100010000001001000010111011011111122122211121122122121122121112221121222221121222221212221111111211112121111111111111111", "positions_angstrom": [[7.891, 5.193, 6.262], [9.385, 1.984, 10.429], [6.822, 0.282, 7.992], [1.609, 0.13, 7.942], [1.895, 1.678, 10.195], [0.536, 1.276, 5.821], [8.693, 3.921, 6.926], [8.406, 7.182, 7.963], [4.342, 8.538, 14.272], [0.491, 7.145, 7.855], [9.113, 4.715, 10.026], [7.867, 1.951, 9.798], [2.058, 3.404, 5.312], [9.74, 7.282, 8.902], [9.945, 6.081, 9.944], [6.845, 8.724, 9.876], [4.563, 2.6, 8.2], [3.321, 7.982, 13.15], [3.681, 5.132, 11.68], [5.106, 4.527, 12.145], [5.439, 8.671, 7.695], [9.792, 8.895, 11.395], [3.94, 5.146, 5.173], [1.858, 6.798, 5.582], [3.511, 5.623, 10.093], [4.308, 0.776, 5.872], [5.593, 3.986, 13.753], [6.403, 0.173, 14.857], [6.03, 9.64, 8.845], [7.02, 7.79, 5.789], [5.92, 10.06, 12.052], [3.526, 9.001, 11.834], [7.302, 1.797, 8.258], [9.809, 8.634, 9.78], [4.41, 7.724, 5.427], [0.564, 7.515, 6.259], [6.954, 8.904, 11.513], [9.622, 7.086, 5.631], [4.414, 2.258, 5.123], [3.131, 2.38, 10.937], [8.35, 9.692, 11.705], [1.221, 1.483, 8.744], [6.127, 2.892, 8.298], [3.434, 6.524, 5.909], [6.525, 2.767, 13.195], [3.928, 3.719, 7.246], [5.436, 10.142, 5.514], [4.317, 1.161, 7.463], [8.194, 6.815, 6.383], [3.628, 3.622, 5.657], [8.135, 2.38, 6.974], [1.897, 7.937, 13.849], [0.884, 2.815, 6.241], [3.536, 6.479, 7.519], [10.173, 1.276, 9.2], [1.424, 10.497, 6.32], [8.848, 4.271, 8.487], [2.868, 0.084, 5.584], [5.616, 8.594, 6.078], [10.041, 3.505, 10.611], [0.703, 9.109, 6.002], [7.884, 4.94, 11.041], [2.705, 3.763, 11.714], [4.8, 10.258, 9.759], [10.112, 3.799, 6.153], [4.093, 2.829, 9.711], [4.342, 5.908, 8.766], [1.507, 2.741, 7.757], [6.538, 5.2, 14.297], [6.78, 7.438, 12.069], [4.441, 10.242, 11.367], [5.863, 5.84, 8.848], [5.086, 6.499, 17.383], [8.57, 0.438, 17.015], [10.156, 0.603, 21.347], [8.408, 9.987, 21.061], [8.455, 5.676, 16.939], [6.656, 9.665, 22.872], [8.407, 7.263, 20.868], [8.404, 2.014, 20.861], [0.065, 8.602, 13.991], [10.136, 5.863, 19.26], [0.16, 3.406, 18.763], [4.905, 8.518, 22.45], [9.334, 1.59, 11.963], [4.274, 3.682, 14.67], [1.405, 8.519, 22.453], [1.405, 4.741, 21.063], [3.956, 1.235, 16.292], [4.905, 9.988, 21.058], [8.405, 3.265, 22.447], [6.732, 5.701, 19.299], [8.406, 4.738, 21.061], [0.867, 6.617, 17.028], [10.054, 0.743, 15.819], [3.157, 1.972, 22.817], [3.16, 7.224, 22.825], [3.051, 5.706, 19.23], [6.656, 5.852, 21.352], [0.684, 9.369, 15.987], [4.791, 10.061, 15.518], [10.216, 0.554, 19.22], [4.903, 4.74, 21.062], [6.652, 7.224, 22.82], [6.655, 1.973, 22.815], [1.165, 4.325, 16.208], [9.406, 7.176, 14.819], [4.902, 7.265, 20.865], [2.938, 8.471, 18.311], [4.903, 2.014, 20.861], [10.152, 1.971, 22.82], [1.405, 9.989, 21.06], [3.155, 0.603, 21.346], [1.402, 7.267, 20.871], [1.203, 1.467, 16.779], [8.385, 6.749, 18.674], [8.407, 8.517, 22.451], [1.369, 4.949, 18.308], [3.154, 9.665, 22.873], [1.402, 2.016, 20.863], [4.904, 3.265, 22.447], [10.157, 9.664, 22.876], [10.153, 7.222, 22.829], [1.063, 8.432, 17.689], [10.155, 5.855, 21.355], [10.032, 5.532, 15.739], [1.404, 3.267, 22.449], [6.657, 0.602, 21.345], [3.154, 5.855, 21.354], [8.358, 10.047, 18.705], [5.166, 9.685, 17.423], [3.134, 0.85, 19.211], [6.652, 0.565, 19.243], [2.67, 2.833, 15.772], [4.879, 7.984, 18.574], [4.912, 1.19, 18.317], [6.655, 4.413, 22.875], [9.674, 8.455, 18.448], [9.225, 2.173, 14.69], [9.617, 7.55, 12.299], [5.592, 2.929, 17.94], [10.155, 4.412, 22.877], [1.335, 1.82, 18.732], [3.153, 4.413, 22.877], [1.634, 2.214, 14.244], [0.474, 9.619, 12.139], [2.752, 3.353, 17.987], [3.87, 1.214, 11.791], [9.758, 4.786, 13.873], [7.075, 8.374, 18.636], [3.436, 6.444, 12.548], [9.336, 10.136, 14.303], [8.882, 3.352, 19.473], [7.759, 1.0, 13.517], [6.746, 6.406, 10.366], [6.595, 3.507, 11.362], [4.877, 4.71, 18.642], [8.175, 6.093, 13.098], [0.015, 2.949, 13.234], [6.478, 5.857, 16.086]]}, "structure_after_r2SCAN": {"cell_angstrom": [10.5, 10.5, 28.0], "elements": "O Si O O O O Si O O O Si O O Si O O Si Si Si O O Si O O O Si Si O Si O O O Si O O Si Si O O Si O Si O Si O O O O Si Si O O Si O O Si O O Si O O O O O O O Si O O O Si O O O Hf O O O O O Hf O O Hf O O Hf O O O Hf O O O Hf O O O Hf O Hf O O O O O O O O O O O Hf O O Hf Hf Hf O O Hf O O Hf Hf Hf Hf Hf Hf Hf O O O Hf Hf Hf O O O O O O Hf O O O O O O O O O Li Lu Li Li Lu Lu Lu Li", "tags": "0100100010110011011101001011001101001001100010000001001000010111011011111122122211121122122121122121112221121222221121222221212221111111211112121111111111111111", "positions_angstrom": [[7.891, 5.193, 6.262], [9.427, 1.959, 10.366], [6.822, 0.282, 7.992], [1.609, 0.13, 7.942], [1.842, 1.635, 10.218], [0.536, 1.276, 5.821], [8.693, 3.921, 6.926], [8.406, 7.182, 7.963], [4.464, 8.316, 14.134], [0.491, 7.145, 7.855], [9.179, 4.691, 10.014], [7.878, 1.961, 9.799], [2.058, 3.404, 5.312], [9.74, 7.282, 8.902], [9.985, 6.065, 9.916], [6.895, 8.748, 9.846], [4.563, 2.6, 8.2], [3.454, 7.761, 13.025], [3.812, 4.922, 11.598], [5.249, 4.276, 11.962], [5.439, 8.671, 7.695], [9.86, 8.865, 11.369], [3.94, 5.146, 5.173], [1.858, 6.798, 5.582], [3.542, 5.425, 10.021], [4.308, 0.776, 5.872], [5.783, 3.77, 13.577], [6.715, -0.2, 14.706], [6.03, 9.64, 8.845], [7.02, 7.79, 5.789], [5.931, 9.941, 12.01], [3.59, 8.792, 11.715], [7.302, 1.797, 8.258], [9.811, 8.644, 9.746], [4.41, 7.724, 5.427], [0.564, 7.515, 6.259], [7.01, 8.826, 11.486], [9.622, 7.086, 5.631], [4.414, 2.258, 5.123], [3.144, 2.231, 10.953], [8.401, 9.631, 11.721], [1.221, 1.483, 8.744], [6.127, 2.892, 8.298], [3.434, 6.524, 5.909], [6.706, 2.548, 13.036], [3.928, 3.719, 7.246], [5.436, 10.142, 5.514], [4.317, 1.161, 7.463], [8.194, 6.815, 6.383], [3.628, 3.622, 5.657], [8.135, 2.38, 6.974], [2.01, 7.609, 13.651], [0.884, 2.815, 6.241], [3.536, 6.479, 7.519], [10.148, 1.283, 9.085], [1.424, 10.497, 6.32], [8.848, 4.271, 8.487], [2.868, 0.084, 5.584], [5.616, 8.594, 6.078], [10.115, 3.463, 10.533], [0.703, 9.109, 6.002], [7.963, 4.85, 11.04], [2.765, 3.627, 11.726], [4.777, 10.21, 9.726], [10.112, 3.799, 6.153], [4.077, 2.683, 9.707], [4.364, 5.876, 8.74], [1.507, 2.741, 7.757], [6.715, 4.988, 14.117], [6.894, 7.345, 12.019], [4.456, 10.094, 11.334], [5.888, 5.882, 8.832], [5.435, 6.16, 17.175], [8.871, 0.174, 16.865], [10.525, 0.185, 21.107], [8.778, 9.569, 20.82], [8.765, 5.334, 16.704], [7.026, 9.247, 22.631], [8.776, 6.846, 20.628], [8.773, 1.596, 20.62], [0.247, 8.413, 13.908], [10.482, 5.487, 19.008], [0.521, 3.028, 18.568], [5.274, 8.1, 22.209], [9.494, 1.476, 11.86], [4.483, 3.444, 14.484], [1.774, 8.101, 22.212], [1.774, 4.323, 20.822], [4.279, 0.942, 16.073], [5.274, 9.57, 20.817], [8.774, 2.847, 22.206], [7.098, 5.292, 19.058], [8.775, 4.321, 20.82], [1.224, 6.335, 16.805], [10.342, 0.551, 15.689], [3.526, 1.554, 22.576], [3.529, 6.806, 22.585], [3.391, 5.329, 18.996], [7.025, 5.434, 21.111], [0.952, 9.121, 15.824], [5.076, 9.762, 15.376], [10.635, 0.123, 18.958], [5.272, 4.322, 20.821], [7.021, 6.806, 22.579], [7.024, 1.555, 22.574], [1.423, 4.006, 15.987], [9.6, 6.986, 14.721], [5.271, 6.847, 20.625], [3.268, 8.115, 18.101], [5.272, 1.596, 20.62], [10.521, 1.553, 22.579], [1.774, 9.571, 20.819], [3.524, 0.185, 21.105], [1.771, 6.849, 20.63], [1.559, 1.151, 16.561], [8.719, 6.381, 18.464], [8.776, 8.099, 22.211], [1.692, 4.608, 18.092], [3.523, 9.247, 22.632], [1.771, 1.598, 20.622], [5.273, 2.847, 22.206], [10.526, 9.246, 22.635], [10.522, 6.804, 22.588], [1.393, 8.144, 17.5], [10.524, 5.437, 21.114], [10.355, 5.308, 15.551], [1.773, 2.849, 22.208], [7.026, 0.184, 21.104], [3.523, 5.437, 21.113], [8.714, 9.667, 18.494], [5.48, 9.357, 17.256], [3.498, 0.481, 18.976], [7.016, 0.182, 19.026], [2.941, 2.51, 15.586], [5.223, 7.632, 18.379], [5.295, 0.848, 18.148], [7.024, 3.995, 22.634], [9.995, 8.071, 18.225], [9.487, 2.029, 14.62], [9.699, 7.485, 12.207], [5.959, 2.574, 17.704], [10.524, 3.994, 22.636], [1.709, 1.455, 18.524], [3.522, 3.995, 22.636], [1.88, 1.923, 14.039], [0.612, 9.524, 12.05], [3.084, 3.018, 17.738], [3.84, 1.037, 11.778], [10.012, 4.655, 13.658], [7.408, 8.002, 18.419], [3.698, 6.241, 12.457], [9.58, 9.987, 14.191], [9.229, 2.955, 19.234], [7.998, 0.85, 13.481], [6.676, 6.172, 10.504], [6.779, 3.274, 11.243], [5.221, 4.347, 18.409], [8.358, 5.99, 13.058], [0.256, 2.775, 13.125], [6.815, 5.501, 15.954]]}, "run_times": ["melt and quench of 2 cells with the learned potential PET-MAD, 64 runs (160 atoms): 1,886 to 5,383 s each on 4 vCPUs (AMD EPYC, Intel Xeon).", "r²SCAN relaxation, 128 runs (160 atoms): 102 to 1,441 s each on 16 vCPUs (AMD EPYC, Intel Xeon).", "HSE06 single point, 4 runs (160 atoms): 375 to 519 s each on 16 vCPUs (AMD EPYC)."]}